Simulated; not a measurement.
{"film": "amorphous In–Ga–Zn oxide (In:Ga:Zn = 4:1:1)", "defect": "an oxygen vacancy", "method": "Plane-wave PAW DFT in VASP 6.6.1, with the potentials In_d, Ga_d_GW, Zn, O and H, at 450 eV, in a periodic amorphous cell of about 72 metal atoms, made self-consistent at the one k-point (¼, ¼, ¼). Each run begins with a rough one in PBEsol, which in a charged cell gives a BRMIX warning, as it starts from neutral atoms. Every run is a single point at a structure that r²SCAN relaxed in our DFT code, in a cell that a learned potential had quenched. A defect's structure is a minimum from a search about one site. It needn't be the lowest there, nor its charge the stable one. The cell has one defect for about 100 O, and a uniform background cancels any charge. Its O are matched to the perfect film's by the least movement, which also names any vacant site, and a distance from the defect is from the nearest of that site and its H. r²SCAN and LAK are meta-GGAs, and HSE06 is a screened hybrid. A shift is a core electron's binding energy, as XPS sees it, less its element's mean in the perfect cell. An initial-state shift has no hole, and is that of the depth of r²SCAN's 1s level, for the metals too. A shift with the hole comes from the cost in total energy of taking an electron from one atom's O 1s, In 3d, Ga 2p or Zn 2p shell and out of the cell, while the valence electrons relax, without spin, and the atoms and the other core electrons are held. That cost less the 1s level's depth is set against its mean over eight O, or two atoms of that metal, drawn at random from the perfect cell, and the difference is added to the initial-state shift. A defect's cell is aligned with the perfect one on the levels of the half of the atoms that lie furthest from the defect. The atoms described are any hydroxyl's O, the nearest metal to any H on metal and, where electrons are trapped, the nearby metal or pair of metals whose spheres gain most s electrons in r²SCAN. Beside an H, those must also match the metals that hold the electrons in our DFT code. If that leaves no O or no metal, the most changed one is added, which is that within 4 Å whose 1s level the defect moves most, up or down. In, Ga and Zn count as bonded to O within 2.65, 2.35 and 2.5 Å, and to H within 2.45, 2.2 and 2.25, and H to O within 1.3.", "film's_making": "The film is modelled by 7 cubic, periodic and stoichiometric cells of 174 atoms, with no surface and no hydrogen of their own. A learned potential cooled each from a melt, at 10 K/ps from 1,900 to 700 K, at no pressure. 1 more of this film's cells was dropped for beginning to crystallise. r²SCAN relaxed the cells to zero pressure, though a cube keeps a shear stress of about 1 GPa, and aged them: it put a vacancy (neutral, and +2) or a proton at each O, or a hydride beside each metal atom, relaxed, undid that and relaxed again, and kept any form that was over 0.04 eV lower with no O–O or metal–metal bond. A wider search can still find lower ones. A sputtered or ALD film isn't made so, and its structure may differ.", "known_errors": "An initial-state shift can have the wrong sign beside a defect: in our first 450 or so defects, r²SCAN's hole added 0.4 to 1.0 eV at a hydroxyl, and took 0.3 to 1.0 eV from a metal with trapped electrons, 0.2 ± 0.1 from a hydride's metal and 0.1 ± 0.2 from an O beside a vacancy. Beside a charged defect that was alone, with no free carriers, the shifts would be roughly 0.2 eV higher for each positive charge and lower for each negative one, which can be 100% of them, and that isn't added. The few drawn atoms leave the zero of the shifts with a hole unsure by about 0.04 eV, or 8% of a shift of 0.5 eV. In five defects' cells, a cutoff of 600 eV or four k-points moved r²SCAN's shifts by at most 0.01 eV, or 2% of their mean size. Between gases, such shifts were within about 5% of those of PySCF with all electrons, though each metal had only two or three gases. No larger cell was tried, and no second code has repeated a film.", "lab_check": "Against hydroxyls' measured O 1s shifts in eight crystalline hydroxides and oxyhydroxides, r²SCAN's were 14% (0.16 eV) off on average, mostly too small, which passes our bar of 25%. LAK's and HSE06's were 12% off. In amorphous InGaZnO₄, ZnGa₂O₄ and ZnAl₂O₄, seven separations of O 1s from a metal's line, less the same in that metal's own oxide, were 92% (0.23 eV) off in r²SCAN, which misses that bar, though the sources themselves scatter by 0.1 to 0.3 eV. The shifts of metal–metal bonds in GaSe and InSe had the right sign and were 33% too small, but are too few for a test. No shift at a vacancy or a hydride was checked.", "series": "XPS shifts: oxygen vacancies in amorphous In–Ga–Zn oxide (In:Ga:Zn = 4:1:1)", "cell": {"name": "cell 2, site 130", "atoms_with_no_defect": "In48 Ga12 Zn12 O102", "side_Å": 13.23, "film's_density_g/cm³": 6.37}, "charge": "0", "metals_about_the_vacant_site_in_the_perfect_film": "In3Zn", "atoms_within_4_Å_of_the_defect_or_described_below,_by_their_numbers_in_this_cell,_xyz_in_Å": "the vacant site: 0.00 0.00 0.00; In 16: -1.19 -1.52 -0.24; In 37: 1.32 0.38 -1.41; In 28: -1.60 1.48 0.99; O 142: 2.51 -0.01 0.49; Zn 64: 1.48 -1.35 1.79; O 95: -2.76 -0.09 0.19; O 139: -0.47 -2.01 1.86; O 108: -1.70 -0.98 -2.26; O 168: 0.85 -0.02 3.05; O 112: -1.81 2.26 -1.41; O 132: -0.30 2.87 1.69; O 128: 2.28 2.37 -0.62; O 147: -0.23 -3.24 -0.96; O 72: 1.98 -1.67 -2.28; O 155: 0.54 1.34 -3.24; O 131: 2.42 -2.59 0.48; Ga 54: 1.58 -3.05 -1.05; O 97: -2.22 0.44 2.79; Ga 51: 3.25 1.62 0.86; In 26: -3.07 0.58 -2.22; In 9: 0.78 3.79 0.15; In 0: -0.86 -0.88 3.76", "about_this_form": ["In r²SCAN this form's highest filled level lies over the conduction edge or within 0.3 eV of it, so in a larger cell the band may take its electrons."], "atoms": [{"line": "O 1s of atom 168", "is": "the most changed O within 4 Å", "neighbours_(and_how_many_O_each_metal_has)": "Zn at 1.94 Å (5 O), In at 2.04 Å (6 O), In at 2.05 Å (5 O)", "from_the_defect_Å": 3.16, "in_the_perfect_film": "Zn at 1.92 Å (5 O), In at 2.00 Å (5 O), In at 2.06 Å (6 O)", "moved_from_there_Å": 0.27, "initial-state_shift_in_r²SCAN_eV": -0.65, "of_which_the_change_from_the_perfect_film_eV": -0.32, "shift_with_the_hole_eV": {"r²SCAN": -0.77, "LAK": -0.82, "HSE06": -0.84}}, {"line": "In 3d of atom 37", "is": "a metal with a share of the trapped electrons", "neighbours": "O at 2.21, 2.28, 2.32, 2.33 and 2.36 Å; nearest metal Ga at 3.23 Å", "from_the_defect_Å": 1.97, "in_the_perfect_film": "O at 2.14, 2.14, 2.17, 2.26, 2.27 and 2.28 Å; nearest metal Zn at 3.25 Å", "moved_from_there_Å": 0.18, "s_electrons_gained_in_r²SCAN": 0.12, "initial-state_shift_in_r²SCAN_eV": 0.5, "of_which_the_change_from_the_perfect_film_eV": 0.48, "shift_with_the_hole_eV": {"r²SCAN": -0.45, "LAK": -0.45, "HSE06": -0.57}}], "other_atoms_within_4_Å": {"columns": "the atom (and its neighbours), its distance from the defect in Å, its initial-state shift in r²SCAN, and the change in that from the perfect film, in eV", "rows": ["In 16 (5 O, was 6 O) 1.94 -0.11 0.55", "In 28 (5 O, was 6 O) 2.39 0.31 0.27", "O 142 (InGaZn2) 2.56 -0.01 0.32", "Zn 64 (5 O) 2.69 -0.21 0.19", "O 95 (In4) 2.76 0.23 0.31", "O 139 (In3Zn) 2.78 0.07 0.27", "O 108 (In3) 2.99 -0.59 0.08", "O 112 (In3Ga) 3.23 0.28 -0.02", "O 132 (In2Zn, was In3Zn) 3.34 -0.02 -0.25", "O 128 (In3Ga) 3.35 0.29 0.27", "O 147 (InGa2) 3.39 -0.34 -0.01", "O 72 (In2GaZn) 3.45 0.36 0.00", "O 155 (In3) 3.55 -0.04 -0.04", "O 131 (InGaZn2) 3.58 -0.03 0.02", "Ga 54 (4 O) 3.59 -0.30 0.01", "O 97 (In4) 3.60 0.20 0.01", "Ga 51 (4 O, was 5 O) 3.73 0.21 0.09", "In 26 (6 O) 3.83 -0.21 -0.01", "In 9 (5 O) 3.87 0.01 -0.09", "In 0 (6 O) 3.96 -0.13 -0.01"]}, "initial-state_shifts_in_r²SCAN_of_the_cell's_101_O": {"mean_change_from_the_perfect_film_of_the_13_within_4_Å_eV": 0.05, "greatest_eV": {"here": 0.83, "at_the_same_sites_in_the_perfect_film": 0.87}, "number_over_+0.8_eV": {"here": 1, "at_the_same_sites_in_the_perfect_film": 1}}, "mean_seconds_for_one_hole_on_16_vCPUs,_with_the_last_two_starting_from_r²SCAN's_orbitals": {"the start in PBEsol": 246, "r²SCAN": 412, "LAK": 577, "HSE06": 2454}, "run_times": ["r²SCAN ground state, with core levels and field gradients, in VASP, 2 runs (173 to 174 atoms): 924 to 943 s each on 16 vCPUs (AMD EPYC).", "single points with a core hole in r²SCAN, then LAK, then HSE06, in VASP, 2 runs (173 atoms): 3,606 to 3,774 s each on 16 vCPUs (AMD EPYC, Intel Xeon).", "LAK ground state, with core levels and field gradients, in VASP (173 atoms): 892 s on 16 vCPUs (AMD EPYC).", "HSE06 ground state, with core levels and field gradients, in VASP (173 atoms): 3,120 s on 16 vCPUs (AMD EPYC)."]}